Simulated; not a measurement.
{"formula": "Sr2FeF6", "space_group": "P2_1/c", "property": "magnetic ground state among collinear orders", "method": {"name": "r²SCAN+U (U = 2.5 eV on Fe)", "program": "dft", "known_error": "On oxides and halides with a U in our tests, it told rightly whether a magnet has a net moment or is an antiferromagnet in 158 of 184, missed measured ordered moments by 0.3 μB on average, and gave an order to 10 of 11 that really have none. Its competing phases and elements may have used any of our builds. Put on one zero, their energies agreed within 0.13 meV per atom in nine of ten, but about one magnetic run in fifty ended in another state."}, "notes": ["The moments are spins alone, and a site's is that within a sphere whose radius is about 0.4 of its atom's shortest bond.", "A label such as F1 counts that element's sites, in the structure's order.", "In our tests on five chlorides and bromides, the gap in r²SCAN with a U was up to 1.5 eV too narrow. We have tested no fluoride, whose gap may be several eV too narrow."], "caution": "Some of these results are doubtful; see the notes after them.", "values": {"magnetic_order": "ferromagnetic", "kind_of_order_is_decided_in_this_method": false, "net_moment_μB_per_formula_unit": 4.0, "magnetisation_T": 0.34, "site_moments_μB": {"Fe": 3.41, "F1": 0.05, "F3": 0.03}, "list_of_orders": [{"order": "spins opposed in none of the Fe–Fe pairs at 5.44 Å, all at 5.59 Å and none at 6.59 Å", "energy_meV_per_magnetic_atom": -0.1}, {"order": "spins opposed in all of the Fe–Fe pairs at 5.44 Å, all at 5.59 Å and none at 6.59 Å", "energy_meV_per_magnetic_atom": 0.0}, {"order": "spins opposed in none of the Fe–Fe pairs at 5.44 Å, half at 5.59 Å and none at 6.59 Å", "energy_meV_per_magnetic_atom": 0.0}, {"order": "spins opposed in none of the Fe–Fe pairs at 5.44 Å, half at 5.59 Å and all at 6.59 Å", "energy_meV_per_magnetic_atom": 0.0}, {"order": "parallel spins", "energy_meV_per_magnetic_atom": 0}]}, "structure": {"cell": {"a": 5.436, "b": 6.588, "c": 9.025, "beta": 123.25}, "sites": [["Sr", "4e", 0.2843, 0.1063, 0.7405], ["Fe", "2a", 0, 0, 0], ["F", "4e", 0.1201, 0.0453, 0.2475], ["F", "4e", 0.2008, 0.7077, 0.0641], ["F", "4e", 0.3727, 0.1516, 0.0519]], "relaxed_in": "r²SCAN+U (U = 2.5 eV on Fe)", "starting_structure": "a calculated one from the Alexandria database"}, "ground_state": {"method": "r²SCAN+U", "program": "dft", "energy_above_hull_meV_per_atom": 66}, "notes_on_the_results": {"notes": ["By their coarse meshes of k-points, the list's energies can be several meV off.", "The lowest orders that were compared lie within 1 meV per magnetic atom of each other, so in this method the crystal would order only below about 10 K, if at all, unless other pairs of spins couple more strongly.", "The magnetic order is undecided, since the lowest states are too close to rank with confidence. One of them has opposed spins and no net moment, and the values are for another.", "No state is clearly lower than this one, of those found from nine collinear starts. The list's distances and energies, per Fe, are from rougher runs with fewer k-points, on the structure relaxed from parallel spins. With the full k-points, and relaxed only where that promised a gain, the best other state lies 0.1 meV per Fe lower. That is so slight that parallel spins are shown by convention. The list leaves out further states, from 0.0 up.", "The electrons with a U may settle in several states, and this is the lowest that a search found in this cell."]}}